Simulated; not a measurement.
{"formula": "ZrPtSn", "space_group": "F-43m", "property": "large polarons", "method": {"name": "r²SCAN, by Fröhlich's model and Feynman's solution of it, from the band masses, the Born charges and the vibrations at Γ", "program": "dft", "known_error": "In our tests on six simple semiconductors and halides, the electrons' coupling lay within 20% of the value that follows from measurements in five (listed by Devreese, arXiv:cond-mat/0004497) and was half of it in CuCl (whose measured phonon we took from memory), and holes, edges of d or f bands and compounds of Pb, Bi or Po weren't tested."}, "notes": ["Spin–orbit coupling is left out. Where an edge is made of the levels of Pt or Sn, other than s levels, it can change that carrier's mass severalfold, and the other values change with the mass.", "Masses are in electron masses, at the polar phonons' energy from each band edge, and α is the Fröhlich coupling. The model leaves out short-range forces, which can trap a carrier whatever its α.", "The remaining notes are on the crystal's structure and ground state.", "In an intermetallic compound, boride, carbide or silicide of a transition metal, the gap in r²SCAN can be too wide as well as too narrow.", "With spin–orbit coupling a gap in r²SCAN is usually too narrow, so it needn't be nearer the real one than the gap without."], "caution": "Some of these results are doubtful; see the notes after them.", "values": {"electron_frohlich_coupling": 0.295, "electron_polaron_binding_meV": 7.3, "electron_polaron_mass_m_e": 0.89, "hole_frohlich_coupling": 0.295, "hole_polaron_binding_meV": 7.3, "hole_polaron_mass_m_e": 0.88, "mean_longitudinal_polar_phonon_meV": 25}, "structure": {"cell": {"a": 6.378}, "sites": [["Zr", "4a", 0, 0, 0], ["Pt", "4c", 0.25, 0.25, 0.25], ["Sn", "4b", 0.5, 0.5, 0.5]], "relaxed_in": "r²SCAN", "starting_structure": "a calculated one from the Materials Project"}, "ground_state": {"method": "r²SCAN", "program": "dft", "energy_above_hull_meV_per_atom": 0, "magnetic_order": "none"}, "notes_on_the_results": {"notes": ["ε∞ is 15.59 and ε₀ is 19.7, and 1/ε∞ − 1/ε₀, as a mean over directions, is 0.0134. The longitudinal polar modes that screen most lie between 21 and 26 meV.", "Electrons, at X: the conductivity mass is 0.84, and α uses ⟨√m⟩² = 0.88. Summed over the polar modes, α is 0.29, and with a mean phonon of 25 meV the length √(ħ/2mω) is 13.3 Å. The polaron is bound by 7.3 meV, and its mass is 0.89.", "Holes, at Γ: the conductivity mass is 0.83, and α uses ⟨√m⟩² = 0.88, over 3 bands. Summed over the polar modes, α is 0.30, and with a mean phonon of 25 meV the length √(ħ/2mω) is 13.3 Å. The polaron is bound by 7.3 meV, and its mass is 0.88. With the band's anisotropy, the coupling is taken to add to the polaron's mass as α = 0.33 would in a round band. By direction and band, the masses run from about 0.17 to 4.3 or more, so one mass stands for them only roughly.", "With so narrow a calculated gap, ε∞ and a light band's mass can be far off, and the polarons' values with them."]}, "run_times": {"this_property": ["r²SCAN DFPT Γ-point phonons, permittivity and Born charges with their ground state (3 atoms, 6×6×6 k-mesh, further k-points of its own for the field's response): 18 s on 4 vCPUs (AMD EPYC).", "r²SCAN single point with band energies, 2 runs (3 atoms, 5×5×5 k-mesh): 5 s (bands at 49 k-points) and 6 s (bands at 56 k-points) on 4 vCPUs (AMD EPYC).", "Together these used 1.9 vCPU-minutes."]}}